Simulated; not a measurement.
{"formula": "Sb4O5F2", "space_group": "P2_1", "property": "Bader charges", "method": {"name": "r²SCAN+rVV10, with Bader's analysis of the density", "program": "our DFT code", "known_error": "In our tests on over 100 crystals, our DFT code's and VASP's mean charges of an element differed by 0.01 e in the median, and by about 0.3 e at most, in perchlorates, where our DFT code's match a calculation with all the electrons."}, "notes": ["Sites are numbered by element in the order of the structure's list, and are given only where an element's atoms differ by 0.05 e or more.", "A Bader charge is not an oxidation state: in a salt it's usually smaller, and in an alloy it also counts how the atoms share the space.", "Our own script averages the atoms' charges, and gives any maximum of the density on a bond between two like atoms of a non-metal or metalloid to those atoms.", "The values leave out spin–orbit coupling.", "The remaining notes are on the crystal's structure and ground state.", "The gap in r²SCAN+rVV10 is typically 20 to 30% too narrow, by our tests."], "values": {"mean_charges_e": {"Sb": 2.01, "O": -1.29, "F": -0.79}, "charges_of_unlike_sites_e": {"Sb1": 2.01, "Sb2": 2.03, "Sb3": 1.98, "Sb4": 1.99, "Sb5": 2.0, "Sb6": 1.97, "Sb7": 2.04, "Sb8": 2.04}, "mean_basin_volumes_Å3": {"Sb": 21.3, "O": 13.9, "F": 15.6}}, "structure": {"cell": {"a": 10.853, "b": 5.337, "c": 13.802, "beta": 104.71}, "sites": [["Sb", "2a", 0.0717, 0.0138, 0.2037], ["Sb", "2a", 0.0796, 1, 0.9326], ["Sb", "2a", 0.1825, 0.6791, 0.6625], ["Sb", "2a", 0.2469, 0.5976, 0.4078], ["Sb", "2a", 0.309, 0.585, 0.1305], ["Sb", "2a", 0.3401, 0.1809, 0.8221], ["Sb", "2a", 0.3827, 0.0943, 0.5403], ["Sb", "2a", 0.4246, 0.0958, 0.2745], ["O", "2a", 0.033, 0.8038, 0.0802], ["O", "2a", 0.0778, 0.3063, 0.1184], ["O", "2a", 0.2651, 0.9132, 0.1978], ["O", "2a", 0.2608, 0.7367, 0.5481], ["O", "2a", 0.274, 0.3627, 0.6974], ["O", "2a", 0.3132, 0.4104, 0.2576], ["O", "2a", 0.3228, 0.8618, 0.751], ["O", "2a", 0.3475, 0.9214, 0.4051], ["O", "2a", 0.4085, 0.4142, 0.4628], ["O", "2a", 0.4824, 0.7301, 0.1898], ["F", "2a", 0.0752, 0.0874, 0.787], ["F", "2a", 0.1297, 0.6002, 0.8466], ["F", "2a", 0.1978, 0.2266, 0.4891], ["F", "2a", 0.4247, 0.2283, 0.128]], "relaxed_in": "r²SCAN+rVV10", "starting_structure": "a calculated one from the Alexandria database"}, "ground_state": {"method": "r²SCAN+rVV10", "program": "our DFT code", "energy_above_hull_meV_per_atom": 38, "magnetic_order": "none"}, "notes_on_the_results": {"notes": ["The basins leave out 4% of the cell, where the density is under 0.001 electrons per bohr³.", "The remaining notes are on the crystal's structure and ground state.", "Another structure of this formula, one from the Materials Project in space group Pnma, whose strongest bonds, judged by their lengths, form chains, lies 9 meV per atom below the crystal."]}, "run_times": {"this_property": ["Our DFT code, r²SCAN+rVV10 single point with Bader charges (44 atoms, 60 k-points): 88 s on 16 vCPUs (Intel Xeon)."]}}